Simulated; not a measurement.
{"property": "adsorption energy", "adsorbate": "SnMe(NMe2)3", "adsorbate_name": "tris(dimethylamido)(methyl)tin", "adsorbate_formula": "C7H21N3Sn", "surface": "α-cristobalite SiO₂(101) with 4.9 single silanols per nm²", "series": ["Adsorption of compounds of Sn on α-cristobalite SiO₂(101) with 4.9 single silanols per nm², changing the ligands", "Adsorption of SnMe(NMe2)3 on the metals, nitrides and oxides that meet in selective deposition, changing the surface"], "definition": "The energy of the slab with one adsorbate, less those of the relaxed clean slab and the free adsorbate, so that a negative one means binding. It has no zero-point, thermal or spin–orbit term.", "method": "Plane-wave PAW DFT, with a dipole correction and Gaussian smearing of 0.01 eV, extrapolated to none. r²SCAN+rVV10 relaxed the slabs at a cutoff of 570 eV with the Γ point. rev-vdW-DF2, RPBE-D3, HSE06-D3 and ωB97M-V are self-consistent single points on those structures, at 510 eV (570 for ωB97M-V). D3 is the dftd3 library's, with zero damping for RPBE and Becke–Johnson damping for HSE06. The free adsorbate is in a box, at Γ, relaxed from a conformer that the learned potential OrbMol chose. The DFT code's cutoffs are the middle of a smooth edge, and its single points have its search for lower electronic states. The slab's runs have no spin, and that with the adsorbate was tested for a magnetic state.", "slab": "The slab was cut from the bulk crystal, with two sheets of tetrahedra. Its lowest layers are held at the bulk's places, and their cut bonds are capped with H. Its top was annealed with the learned potential PET-MAD-S 1.6, and r²SCAN+rVV10 then chose among several forms. Its cell has 64 O, 32 Si and 16 H, and one adsorbate on one side, which is 0.61 per nm².", "search": "The learned potential PET-MAD with D3 and another learned potential proposed poses from 240 starts and 48 further moves. DFT took a few steps in 10 trials, and went on to relax 4. The search was for the whole molecule, and didn't look for its reactions, whose products may lie much lower. Starts were put in contact, so a barrier may lie between the gas and a structure here.", "known_errors": "Against 14 measured energies of small molecules on hydroxylated silica, r²SCAN+rVV10 failed our check. It missed them by 0.51 eV on average (95% of their mean), mostly binding too strongly, and changes between like cases by 0.30 eV (326%). The other methods' errors in the energies were 83% in rev-vdW-DF2, 78% in RPBE-D3, 101% in HSE06-D3 and 93% in ωB97M-V. All but one of those cases set a powder against the best site of a small patch of glass, which has deep hollows and strained Si. They leave out additions across a Si–O bond, by a rule made after the first results. On quartz, the one crystal, r²SCAN+rVV10's error was 5%. None of those adsorbates had Sn. In 76 adsorptions of molecules on silicon and, less often, its oxide and nitride, mostly weak ones, the mean differences from our values corrected to CCSD(T) were 8% (0.05 eV) for r²SCAN+rVV10, 10% for rev-vdW-DF2, 12% for ωB97M-V, 15% for RPBE-D3 and 17% for HSE06-D3. In 70 random cases, two searches that were at least as thorough as this one differed by over 0.05 eV in five (by up to 1.2 eV, or about 50%), and in a sixth only one of them found a minimum with the molecule whole. So a lower structure is missed in a few per cent or more. In 25 cases, 1.3 to 2 times the area moved the energy by 0.02 eV on average (1%), and 0.19 at most. In 27 cases on nine crystalline faces, a slab half as thick again moved it by 0.01 eV on average (1%) and 0.08 at most, but on rutile TiO₂(110) the thickness moved it by up to 0.3 eV (12%).", "adsorption_energy_eV": {"r²SCAN+rVV10": -1.43, "rev-vdW-DF2": -1.34, "RPBE-D3": -1.3, "HSE06-D3": -1.42, "ωB97M-V": -1.31}, "agreement": "The 5 functionals agree on the sign. They span 0.13 eV, or 9% of r²SCAN+rVV10's value.", "log10_of_the_desorption_rate_per_s": {"about": "Only an estimate, which takes the binding energy for the barrier. Its prefactor of 1e16 per second is assumed, and could be off by two or three powers of ten. Each 0.1 eV of error in the energy is about another, and r²SCAN+rVV10 mostly binds too strongly, so the true rate is probably higher, and may lie outside the range. A reaction may come first.", "150 °C": {"r²SCAN+rVV10": -1, "range_over_the_functionals": [-1, 1]}, "300 °C": {"r²SCAN+rVV10": 3, "range_over_the_functionals": [3, 5]}}, "in_r²SCAN+rVV10": {"geometry": {"about": "A bond here is a distance within 0.4 Å of the sum of two covalent radii, or 0.3 Å with H.", "binding": "No atom of it is within bonding distance of the surface. It accepts 3 hydrogen bonds.", "hydrogen_bonds_ang": [{"surface O–H···N": 1.64}, {"surface O–H···N": 1.68}, {"surface O–H···N": 1.8}], "height_of_its_lowest_C_over_the_outermost_O_ang": 1.63, "its_most_changed_bonds_free_and_adsorbed_ang": {"Sn–N": [[2.039, 2.072], [2.039, 2.069], [2.028, 2.056]], "C–N": [[1.448, 1.469], [1.449, 1.469], [1.447, 1.466], [1.448, 1.466]], "Sn–C": [[2.144, 2.156]]}, "largest_move_in_the_slab_but_for_H_ang": {"O": 0.4}, "shortest_distance_to_its_periodic_images_ang": 5.73}, "parts_of_the_energy_eV": {"straining_the_slab": 0.46, "straining_the_adsorbate": 0.24, "between_its_periodic_images_without_the_slab": 0.0, "joining_the_two_in_those_shapes": -2.13}, "rVV10's_term_within_the_whole_eV": -0.52, "bader_charges_e": {"net_on_the_adsorbate's_atoms": 0.21, "at_its_closest_bonds_before_and_after": {"surface H (which had bonds to 1 O)": [0.62, 0.62], "adsorbate N (which had bonds to 2 C and 1 Sn)": [-1.24, -1.22]}}, "dipole_of_the_free_adsorbate_debye": 1.14, "shift_of_the_vacuum_level_on_adsorption_eV": -1.3, "other_relaxed_structures": [{"binding": "No atom of it is within bonding distance of the surface. It accepts 2 hydrogen bonds.", "energy_from_the_same_zero_eV": -1.32}], "structure": {"about": "In Å, from the slab's nearest atom, with z along the outward normal.", "cell_ang": [[12.857, 0.0, 0.0], [-2.052, 12.692, 0.0], [0.0, 0.0, 32.0]], "adsorbate": ["Sn 1.10 0.67 2.35", "C 0.98 0.56 4.50", "H 0.09 1.08 4.85", "H 1.86 1.02 4.95", "H 0.93 -0.48 4.81", "C -1.69 1.09 1.37", "N -0.68 0.04 1.49", "C -1.25 -1.18 2.06", "H -2.15 1.35 2.33", "H -1.26 1.98 0.92", "H -2.49 0.74 0.71", "H -0.51 -1.97 2.12", "H -2.06 -1.53 1.40", "H -1.69 -1.02 3.06", "C 2.79 3.01 1.52", "N 1.39 2.63 1.75", "C 0.75 3.58 2.67", "H 3.29 2.28 0.88", "H 3.35 3.12 2.46", "H 2.81 3.98 1.01", "H -0.30 3.31 2.82", "H 1.25 3.63 3.65", "H 0.77 4.58 2.22", "C 2.18 -1.87 1.29", "N 2.61 -0.51 1.62", "C 3.77 -0.55 2.52", "H 1.34 -1.85 0.60", "H 3.00 -2.40 0.79", "H 1.90 -2.46 2.18", "H 4.11 0.47 2.74", "H 3.55 -1.07 3.47", "H 4.59 -1.07 2.03"], "nearest_atoms_of_the_slab": ["H 0.00 0.00 0.00", "H 0.68 3.15 0.32", "H 3.52 0.14 0.20", "H -1.92 3.47 -0.51", "O 4.52 -3.13 -0.66", "O 4.32 0.51 -0.26", "O 0.15 3.70 -0.33", "O 0.61 0.22 -0.78", "O -2.86 3.40 -0.75", "H 5.43 -2.89 -0.42", "O 1.33 -1.90 -2.23", "O -2.34 1.26 -2.27", "O 3.04 1.95 -2.12", "Si 4.39 1.14 -1.73", "O 1.91 5.26 -1.69", "O -3.50 -1.07 -1.69", "Si 0.50 -0.51 -2.20", "Si 4.28 -3.70 -2.16", "O 5.65 2.17 -1.71", "Si -3.12 2.67 -2.19", "O 0.20 -4.27 -1.71", "Si -2.48 -0.29 -2.69", "Si 0.61 4.29 -1.76", "O 2.73 -4.06 -2.38", "Si 1.25 -3.46 -2.64", "O -5.08 -2.81 -0.37"]}}, "orbital_levels_from_the_vacuum_eV": {"about": "A thin slab's edges differ from a thick crystal's, and may be those of either face. An empty level within 1.2 eV of the vacuum is left out.", "r²SCAN+rVV10": {"clean_slab_over_the_whole_zone": {"highest_filled": -8.31, "lowest_empty": -1.59}, "free_adsorbate": {"highest_filled": -4.57}, "with_the_adsorbate_on_the_mesh": {"highest_filled": -5.37, "shares_of_those_on_the_adsorbate": [0.88]}}, "HSE06": {"clean_slab_over_the_whole_zone": {"highest_filled": -9.17, "lowest_empty": -1.4}, "free_adsorbate": {"highest_filled": -5.25}, "with_the_adsorbate_on_the_mesh": {"highest_filled": -6.02, "shares_of_those_on_the_adsorbate": [0.88]}}}, "runs_below": "They are those on the slab with its adsorbate, and any that ran out of memory. The references' had like inputs, and are left out with their warnings. The first steps were stopped after six on purpose, which the DFT code can call a failure.", "run_times": ["run in the DFT code that needed more memory, 3 runs: 41 to 139 s each on 8 vCPUs (AMD EPYC).", "relaxations with a learned potential, and not DFT (144 atoms): 60 s on one shared H100.", "search for poses with the learned potential PET-MAD-S 1.6.0 and D3 (144 atoms): 1,586 s on 16 vCPUs (Intel Xeon).", "r²SCAN+rVV10 first steps from several poses in the DFT code, 3 runs (144 atoms): 169 to 480 s each on 8 vCPUs (AMD EPYC).", "r²SCAN+rVV10 relaxation, 4 runs (144 atoms): 258 to 1,000 s each on 8 vCPUs (AMD EPYC, Intel Xeon).", "r²SCAN+rVV10 single point, 2 runs (144 atoms): 117 to 162 s each on 16 vCPUs (AMD EPYC).", "rev-vdW-DF2 and RPBE single points (144 atoms): 70 s on 8 vCPUs (AMD EPYC).", "HSE06 single point (144 atoms): 14 s on one H200.", "ωB97M-V single point (144 atoms): 31 s on one H200."]}